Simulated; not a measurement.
{"formula": "MoN", "space_group": "P6_3mc", "property": "relaxed structure and ground state", "method": {"name": "r²SCAN", "program": "VASP 6.6.1", "in_general": "The crystal is relaxed with density functional theory in VASP, a plane-wave PAW code, using r²SCAN, a meta-GGA functional, with spin. DFT starts from a learned potential's guess (PET-MAD or PET-OMat) where that lies near the starting structure, and from the starting structure too where the guess goes far. A few collinear magnetic orders are tried wherever a moment survives, and the relaxation keeps the starting symmetry unless such an order lowers it. All this is at 0 K, for perfectly ordered crystals, without zero-point energy, spin–orbit coupling, a Hubbard U or long-range dispersion forces. VASP gives the energies, forces and stresses, and our own optimiser moves the atoms and the cell, with the stress corrected for the finite cutoff."}, "structure": {"cell": {"a": 5.735, "c": 5.642}, "sites": [["Mo", "2a", 0, 0, 0], ["Mo", "6c", 0.4858, 0.5142, 0.0062], ["N", "2b", "1/3", "2/3", 0.7308], ["N", "6c", 0.1665, 0.8335, 0.2624]], "relaxed_in": "r²SCAN", "starting_structure": "a measured one from the Crystallography Open Database", "before_relaxation": {"space_group": "P6_3mc", "cell": {"a": 5.737, "c": 5.619}, "sites": [["Mo", "2a", 0, 0, 0], ["Mo", "6c", 0.4885, 0.5115, 0], ["N", "2b", "1/3", "2/3", 0.73], ["N", "6c", 0.1676, 0.8324, 0.2575]]}}, "values": {"volume_Å3_per_atom": 10.04, "density_g_per_cm3": 9.09, "formation_energy_eV_per_atom": -0.52, "cohesive_energy_eV_per_atom": 5.71, "band_gap_eV": 0.0, "magnetic_order": "none"}, "measured": ["Measured at an unlisted temperature: a = 5.737 Å and c = 5.619 Å (Bull et al., Journal of Solid State Chemistry 177, 1488, 2004; COD 1532798). The relaxed volume is 0.3% larger. In the measured cell, the relaxed fractional coordinates put every atom within 0.03 Å of its measured place."], "notes_on_the_results": {"notes": ["Relaxed MoN: space group P6_3mc, 16 atoms in the primitive cell, 10.04 Å³ per atom, 9.09 g/cm³", "Neighbours: Mo1 has 6 N (3 at 2.13 and 3 at 2.22 Å) and 8 Mo (2 at 2.82 and 6 at 2.87 Å) [MoN₆ octahedron, angles 80 to 97°]. Mo2 has 6 N at 2.15 to 2.21 Å and 8 Mo at 2.62 to 3.11 Å [MoN₆ octahedron, angles 81 to 105°]. N1 has 6 Mo (3 at 2.17 and 3 at 2.20 Å). N2 has 6 Mo at 2.13 to 2.22 Å.", "Formation energy: −0.520 eV per atom, from bcc Mo (space group Im-3m) and N₂ molecules.", "Magnetism: no moments. No lower state came from starting with parallel spins.", "Band gap (r²SCAN): none, so it is a metal. The density of states at the Fermi level, averaged over about 0.1 eV, is 0.35 per eV per atom."]}, "run_times": {"this_calculation": ["VASP, r²SCAN single point, 3 runs (16 atoms, light settings): from 2.6 min (6×6×6 k-mesh) to 6.5 min (6×6×6 k-mesh, spin-polarised) on 4 vCPUs (Intel Xeon), summing to 13 min.", "The learned potential PET-OMat, finite-difference Hessian to precondition DFT's relaxation, 2 runs (16 atoms): 8 to 10 s each on 4 vCPUs (AMD EPYC).", "VASP, r²SCAN relaxation, 2 runs (16 atoms): 2.8 min (7×7×7 k-mesh, 2 steps) and 4.5 min (162 k-points, 4 steps) on 16 vCPUs.", "VASP, r²SCAN single point with band energies (16 atoms, 7×7×7 k-mesh, bands at 84 k-points): 4.2 min on 16 vCPUs (AMD EPYC).", "Together these used 3.9 vCPU-hours."]}}